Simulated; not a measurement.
{"series": "Reduction of V(V) with 2 × chloride, at a net charge of q, to V(IV), with a proton for each electron", "what_changes": "the net charge q, by protons", "about": "These values are gathered from the members' own records, and the series may have further members that aren't given here. A pair of members is compared in the methods that have both. The methods disagree on it if two put it in opposite orders, each by more than any stated margin, and it's otherwise too close to tell if one is within that margin. Signs are counted likewise. A percentage is null where the mean size is within the margin. Agreement between methods doesn't show that they're right.", "quantities": [{"quantity": "standard potential against the hydrogen electrode, in V, with 12 outer waters", "methods_and_checks": ["Single points in def2-TZVPD and SMD water, with any CCSD(T) in a local approximation (DLPNO) and near its basis limit, on B3LYP-D4's structures and vibrations of the lowest forms that a learned potential proposed, at 25 °C. Any CCSD(T) has ωB97M-V's outer waters. All methods share their arrangements, which scatter by about 6 kJ/mol a solute, so small differences between members may be chance. Against 76 potentials that were measured, or follow from measured constants, ωB97M-V's values with 12 outer waters were 0.20 V off on average (34% of their mean size), with a mean error of +0.12. The other methods' average misses were: PBE0-D3(BJ) 0.19, r²SCAN-D4 0.31, CCSD(T) 0.08 (on 12). Between like-charged cases that differ only in the ion or the ligand, the 104 changes were off by 35% of their measured mean size, and 96% of the 83 of 0.2 V or more had the right sign. Within one oxidation state, the 46 changes were off by 14% of their measured mean size, and 100% of the 35 of 0.2 V or more had the right sign. The check of ωB97M-V, whose marks were 0.3 V, 50% and 85%, was passed."], "members": [{"member": "q = +1", "note": "[VOCl₂(H₂O)₃]⁺ + H⁺ + e⁻ ⇌ [VCl₂(OH)(H₂O)₃]⁺.", "ωB97M-V": 1.27, "PBE0-D3(BJ)": 1.2, "r²SCAN-D4": 0.64}, {"member": "q = 0", "note": "[VOCl₂(OH)(H₂O)₂] + H⁺ + e⁻ ⇌ [VOCl₂(H₂O)₃]. Its record lists a doubt.", "ωB97M-V": 1.53, "PBE0-D3(BJ)": 1.35, "r²SCAN-D4": 0.75}, {"member": "q = −1", "note": "[VO₂Cl₂]⁻ + H₂O + H⁺ + e⁻ ⇌ [VOCl₂(OH)(H₂O)]⁻.", "ωB97M-V": 1.21, "PBE0-D3(BJ)": 0.93, "r²SCAN-D4": 0.44}, {"member": "q = −2", "note": "[VO₂Cl₂(OH)]²⁻ + H⁺ + e⁻ ⇌ [VOCl₂(OH)₂]²⁻.", "ωB97M-V": 1.11, "PBE0-D3(BJ)": 0.97, "r²SCAN-D4": 0.44}], "agreement": {"margin": 0.05, "all methods": {"on_each_member's_sign": {"agree": 4, "disagree": 0}, "on_each_pair's_order": {"agree": 5, "disagree": 0, "too_close_to_tell": 1}}, "PBE0-D3(BJ) against ωB97M-V": {"on_each_member's_sign": {"agree": 4, "disagree": 0}, "on_each_pair's_order": {"agree": 5, "disagree": 0, "too_close_to_tell": 1}, "mean_difference": -0.168, "mean_absolute_difference_as_percent_of_the_mean_size": 13.1, "mean_absolute_difference_in_changes_between_members_as_percent_of_their_mean_size": 50.8}, "r²SCAN-D4 against ωB97M-V": {"on_each_member's_sign": {"agree": 4, "disagree": 0}, "on_each_pair's_order": {"agree": 5, "disagree": 0, "too_close_to_tell": 1}, "mean_difference": -0.713, "mean_absolute_difference_as_percent_of_the_mean_size": 55.7, "mean_absolute_difference_in_changes_between_members_as_percent_of_their_mean_size": 41.7}}}, {"quantity": "standard potential against the hydrogen electrode, in V, with no outer waters", "methods_and_checks": ["Single points in def2-TZVPD and SMD water, with any CCSD(T) in a local approximation (DLPNO) and near its basis limit, on B3LYP-D4's structures and vibrations of the lowest forms that a learned potential proposed, at 25 °C. Each species' form was chosen by ωB97M-V, allowing for outer waters, and so needn't be its lowest without them, or in another method. Against 76 potentials that were measured, or follow from measured constants, ωB97M-V's values with no outer waters were 0.47 V off on average (83% of their mean size), with a mean error of +0.43. The other methods' average misses were: PBE0-D3(BJ) 0.36, r²SCAN-D4 0.27, LC-ωPBE-D3(BJ) 0.44, CCSD(T) 0.29 (on 12). Between like-charged cases that differ only in the ion or the ligand, the 104 changes were off by 29% of their measured mean size, and 99% of the 83 of 0.2 V or more had the right sign. Within one oxidation state, the 46 changes were off by 18% of their measured mean size, and 100% of the 35 of 0.2 V or more had the right sign. The check of ωB97M-V, whose marks were 0.3 V, 50% and 85%, was missed."], "members": [{"member": "q = +1", "note": "[VOCl₂(H₂O)₃]⁺ + H⁺ + e⁻ ⇌ [VCl₂(OH)(H₂O)₃]⁺.", "ωB97M-V": 1.18, "PBE0-D3(BJ)": 1.06, "r²SCAN-D4": 0.53, "LC-ωPBE-D3(BJ)": 1.19}, {"member": "q = 0", "note": "[VOCl₂(OH)(H₂O)₂] + H⁺ + e⁻ ⇌ [VOCl₂(H₂O)₃]. Its record lists a doubt.", "ωB97M-V": 1.5, "PBE0-D3(BJ)": 1.3, "r²SCAN-D4": 0.71, "LC-ωPBE-D3(BJ)": 1.53}, {"member": "q = −1", "note": "[VO₂Cl₂]⁻ + H₂O + H⁺ + e⁻ ⇌ [VOCl₂(OH)(H₂O)]⁻.", "ωB97M-V": 0.83, "PBE0-D3(BJ)": 0.62, "r²SCAN-D4": 0.15, "LC-ωPBE-D3(BJ)": 0.79}, {"member": "q = −2", "note": "[VO₂Cl₂(OH)]²⁻ + H⁺ + e⁻ ⇌ [VOCl₂(OH)₂]²⁻.", "ωB97M-V": 0.99, "PBE0-D3(BJ)": 0.84, "r²SCAN-D4": 0.32, "LC-ωPBE-D3(BJ)": 0.99}], "agreement": {"margin": 0.05, "all methods": {"on_each_member's_sign": {"agree": 4, "disagree": 0}, "on_each_pair's_order": {"agree": 6, "disagree": 0}}, "PBE0-D3(BJ) against ωB97M-V": {"on_each_member's_sign": {"agree": 4, "disagree": 0}, "on_each_pair's_order": {"agree": 6, "disagree": 0}, "mean_difference": -0.17, "mean_absolute_difference_as_percent_of_the_mean_size": 15.1, "mean_absolute_difference_in_changes_between_members_as_percent_of_their_mean_size": 14.5}, "r²SCAN-D4 against ωB97M-V": {"on_each_member's_sign": {"agree": 4, "disagree": 0}, "on_each_pair's_order": {"agree": 6, "disagree": 0}, "mean_difference": -0.698, "mean_absolute_difference_as_percent_of_the_mean_size": 62.0, "mean_absolute_difference_in_changes_between_members_as_percent_of_their_mean_size": 19.5}, "LC-ωPBE-D3(BJ) against ωB97M-V": {"on_each_member's_sign": {"agree": 4, "disagree": 0}, "on_each_pair's_order": {"agree": 6, "disagree": 0}, "mean_difference": 0.0, "mean_absolute_difference_as_percent_of_the_mean_size": 1.8, "mean_absolute_difference_in_changes_between_members_as_percent_of_their_mean_size": 10.0}}}]}